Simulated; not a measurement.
{"formula": "Sc4Ag2GaAl", "space_group": "R-3m", "property": "Bader charges", "method": {"name": "r²SCAN, with Bader's analysis of the density", "program": "our DFT code", "known_error": "In our tests on over 100 crystals, our DFT code's and VASP's mean charges of an element differed by 0.01 e in the median, and by about 0.3 e at most, in perchlorates, where our DFT code's match a calculation with all the electrons."}, "notes": ["A Bader charge is not an oxidation state: in a salt it's usually smaller, and in an alloy it also counts how the atoms share the space.", "Our own script averages the atoms' charges, and gives any maximum of the density on a bond between two like atoms of a non-metal or metalloid to those atoms.", "Electrons between the atoms, as in an electride, count as an atom's unless the density has a maximum there."], "structure": {"cell": {"a": 4.807, "c": 23.588}, "sites": [["Sc", "6c", 0, 0, 0.1222], ["Sc", "6c", 0, 0, 0.3729], ["Ag", "6c", 0, 0, 0.2438], ["Ga", "3a", 0, 0, 0], ["Al", "3b", 0, 0, 0.5]], "relaxed_in": "r²SCAN", "starting_structure": "a calculated one from the Alexandria database"}, "values": {"mean_charges_e": {"Sc": 1.48, "Ag": -1.46, "Ga": -1.77, "Al": -1.22}, "mean_basin_volumes_Å3": {"Sc": 12.2, "Ag": 26.9, "Ga": 28.5, "Al": 26.1}}, "ground_state": {"method": "r²SCAN", "program": "our DFT code", "energy_above_hull_meV_per_atom": 5, "magnetic_order": "none"}, "run_times": {"this_property": ["Our DFT code, r²SCAN single point with Bader charges (8 atoms, 500 k-points): 15 s on 4 vCPUs (AMD EPYC)."]}}